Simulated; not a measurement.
{"title": "Diffusion of Os through Ti₃SiC₂, by Si vacancies", "series": ["Guests in Ti₃SiC₂, on the Si site", "Os in conducting carbides, on a non-metal's site"], "method": "Plane-wave PAW DFT in our DFT code, in a neutral periodic cell of the ideal crystal, of fixed size, at 0 K, with no zero-point energy or spin–orbit coupling. The learned potential PET-OMat-S 1.0 proposed starting structures, and gives none of the values. r²SCAN relaxed them with quicker settings: a 2×2×2 k-mesh, a smearing of 0.2 eV, coarser grids, larger cores for a host's late metals, and plane waves that fade out around 390 eV. r²SCAN's energies are single points at those structures, on a 6×6×4 mesh (interpolated from a coarser one) with that cutoff at 570 eV and a search for lower electronic and magnetic states, and are extrapolated from a smearing of 0.1 eV to none. PBEsol, RPBE and optB86b-vdW gave single points on the coarse mesh, with spin only where r²SCAN has moments and with those structures stretched to each one's own lattice, and take r²SCAN's correction for the mesh.", "search": "The potential found 7 forms and tried 92 paths between them. r²SCAN then made 9 relaxations, screened the saddles that could matter by single points, and made 8 climbing-image elastic bands, from bent starts. No saddle's vibrations were calculated. The search allows one vacancy, within 6.1 Å of the guest, and at most one host atom on a wrong site, so it leaves out clusters of vacancies. This is diffusion through the perfect lattice, while in a real film grain boundaries are often much faster.", "definitions": "The migration barrier is the highest saddle of the lowest path found on which the guest can travel without end, over the defect's lowest form. The pair has to travel as a whole, so the vacancy must also get round the guest, or leave it and come back. A binding energy is positive where the two attract. The activation energies are the highest saddle over the lone guest on its site, with and without the cost of making the vacancy, and hold at low temperature while few guests are paired. But where a vacancy costs less than the binding energy, most guests on these sites are paired in equilibrium, so the one with equilibrium vacancies counts from the pair, and equals the migration barrier. Clusters aren't allowed for. A guest that prefers another sort of site has to pay that difference too. A removed host atom joins its own pure element (hexagonal close-packed Ti; diamond-cubic Si; diamond), so energies for different sites aren't for one equilibrium. A relaxation volume is by how much the defect would swell the crystal at a fixed shape (which the bulk modulus also assumes), and directions are on the conventional cell's three axes.", "known_errors": "Against measurements, the main method's activation energies with equilibrium vacancies, taken at a pure element's chemical potential or midway between the two and not at these records' narrower limits, were 51% off on average (2.25 eV, and at worst 101% too high, for Mo in MoSi₂) for 10 cases in TiC, ZrC, NbC, NiAl, MoSi₂, TiSi₂, CoSi₂ and TiN, and 9 were too high. That misses our mark for the values. The other functionals erred alike. The cell's size and the search's limits explain a part. The rest, which wasn't tested, is probably that real samples are off stoichiometry, and diffuse by clusters of defects or along boundaries. So diffusion in a real film may be many decades faster. The barrier wasn't checked apart from the other terms. In tests, a final mesh 1.6 times as dense moved 9 barriers by 0.01 eV on average (0.4% of their size, and 0.03 eV at most), and 21 vacancies' formation energies by 0.03 eV on average (1.4% of their size, and 0.13 eV at most). Cells of twice the size moved 14 barriers by 0.09 eV on average (3.0% of their size, and 0.39 eV at most), and 12 vacancies' formation energies by 0.07 eV on average (2.3% of their size, and 0.29 eV at most). VASP in our DFT code's place moved 7 barriers by 0.01 eV on average (0.3% of their size, and 0.02 eV at most), and 4 vacancies' formation energies by 0.01 eV on average (0.3% of their size, and 0.02 eV at most). The search can miss a lower path or form. Of 53 routes that a test searched again, twice as hard and with other potentials, 4 ended with a saddle or a resting form over 0.1 eV lower, and 2 with one that much higher, by up to 23% of the barrier. Binding energies are less sure in proportion. The denser mesh moved 7 of them by 0.03 eV on average (9% of their size, and 0.06 eV at most), and the larger cells moved 10 by 0.04 eV (10%, and 0.14 eV at most).", "host": {"name": "Ti₃SiC₂", "structure": "layered MAX phase", "space_group": "P6_3/mmc (194)", "r²SCAN lattice constants, Å": [3.067, 3.067, 17.681], "r²SCAN bulk modulus, GPa": 193, "supercell": "192 sites, at least 12.27 Å from their images", "formation energy, eV per atom": {"r²SCAN": -0.97, "PBEsol": -0.93, "RPBE": -0.86, "optB86b-vdW": -0.93}, "r²SCAN mean Bader charges, e": {"Ti": 1.63, "Si": -1.05, "C": -1.92}}, "values": {"migration barrier, eV": {"r²SCAN": 0.86, "PBEsol": 0.84, "RPBE": 0.77, "optB86b-vdW": 0.8}, "vacancy's formation energy, eV": {"against pure Si": {"r²SCAN": 2.04, "PBEsol": 2.48, "RPBE": 1.96, "optB86b-vdW": 2.3}}, "activation energy with equilibrium vacancies, eV": {"against pure Si": {"r²SCAN": 2.85, "PBEsol": 3.22, "RPBE": 2.68, "optB86b-vdW": 3.0}}, "binding energy of the lowest pair, eV": {"r²SCAN": 0.04, "PBEsol": 0.1, "RPBE": 0.05, "optB86b-vdW": 0.1}, "activation energy at a fixed concentration of vacancies, eV": {"r²SCAN": 0.81, "PBEsol": 0.73, "RPBE": 0.72, "optB86b-vdW": 0.7}, "r²SCAN binding energy of a pair 5.31 Å apart, eV": 0.01, "the path's highest hop that moves the guest": {"in which": "the guest moves 3.39 Å", "its top over the lowest pair, eV": {"r²SCAN": 0.86, "PBEsol": 0.6, "RPBE": 0.7, "optB86b-vdW": 0.58}}, "directions": "That barrier is for travel within the (0 0 1) plane or any equivalent. No way in all three dimensions was established. A vacancy that goes further than 6.1 Å from the guest wasn't tried, and might open more directions at that barrier.", "agreement": "r²SCAN, PBEsol, RPBE and optB86b-vdW put the migration barrier from 0.77 to 0.86 eV, a spread of 10% of r²SCAN's value."}, "rates": {"about": "Each is log₁₀ of a rate in s⁻¹, as ν exp(−E/kT) with that functional's energy. ν is 1.3 THz, the frequency in a sine-shaped well of the limiting hop's r²SCAN height, length and mass. That leaves out the entropy and the number of equivalent hops, which can add two or more decades, and an error of 0.1 eV is 0.75 decades at 400 °C.", "one pair's passages over the highest saddle": {"100 °C": {"r²SCAN": 0.6, "PBEsol": 0.8, "RPBE": 1.8, "optB86b-vdW": 1.3}, "400 °C": {"r²SCAN": 5.7, "PBEsol": 5.9, "RPBE": 6.4, "optB86b-vdW": 6.1}, "800 °C": {"r²SCAN": 8.1, "PBEsol": 8.2, "RPBE": 8.5, "optB86b-vdW": 8.4}}}, "the lowest form, in r²SCAN": {"form": "The guest is on a site of Si, 0.17 Å from its centre. Empty site: Si (3.2 Å from the guest).", "guest's nearest atoms' distances, Å": {"Si": [2.64, 2.66, 2.67, 2.7, 2.71], "Ti": [2.66, 2.66, 2.76, 2.76, 2.78, 2.78]}, "guest's Bader charge, e": -1.65, "guest's Bader volume, Å³": 23.0, "guest's moment, μB": 0.0, "relaxation volume, Å³": 5.7, "atoms around the guest (x y z from it, Å)": "Si -1.23 2.33 0.00; Si 2.63 -0.40 0.00; Ti -1.38 0.77 2.14; Ti -1.38 0.77 -2.14; Si -2.66 -0.13 0.00; Si -1.32 -2.35 0.00; Si 1.46 2.28 0.00; Ti 0.12 -1.81 -2.08; Ti 0.12 -1.81 2.08; Ti 1.63 0.75 2.13; Ti 1.63 0.75 -2.13"}, "the highest saddle, in r²SCAN": {"on a hop in which": "the guest moves 3.39 Å", "guest's nearest atoms' distances, Å": {"Ti": [2.4, 2.4, 2.95, 2.96, 2.96, 2.96], "Si": [2.49, 2.58]}, "guest's Bader charge, e": -1.67, "guest's Bader volume, Å³": 29.1, "guest's moment, μB": 0.0, "relaxation volume, Å³": 1.3, "atoms around the guest (x y z from it, Å)": "Ti -0.96 -0.55 2.13; Ti -0.96 -0.55 -2.13; Si 2.15 1.25 0.00; Si -2.24 -1.28 0.00; Ti 2.11 -0.52 2.00; Ti 2.11 -0.52 -2.00; Ti 0.59 2.10 2.00; Ti 0.60 2.10 -2.01; C 0.60 0.35 3.16; C 0.60 0.35 -3.16"}, "path": {"about": "Energies here are r²SCAN's with the quicker settings, over form A, which is the lowest with the final ones. These hops can be repeated without end, and each round advances the guest by 2.66 Å along [1 2 0] on average.", "forms": {"A": {"energy, eV": 0.0, "form": "The guest is on a site of Si, 0.17 Å from its centre. Empty site: Si (3.2 Å from the guest)."}, "B": {"energy, eV": -0.01, "form": "The guest lies off the sites, 0.75 Å from the nearest. Empty or shared sites: Si (0.8 Å from the guest), Si (3.2 Å from the guest), Si (3.8 Å from the guest). An atom of Si lies off the sites, 2.47 Å from the guest."}, "C": {"energy, eV": 0.17, "form": "The guest is on a site of Si, 0.03 Å from its centre. Empty site: Si (5.3 Å from the guest)."}}, "hops": [{"from": "B", "to": "A", "in which": "an atom of Si moves 1.01 Å", "top, eV": 0.13}, {"from": "A", "to": "C", "in which": "an atom of Si moves 3.15 Å", "top, eV": 0.8}, {"from": "C", "to": "A", "in which": "an atom of Si moves 3.15 Å", "top, eV": 0.8}, {"from": "A", "to": "A", "in which": "the guest moves 3.39 Å", "top, eV": 0.8}, {"from": "A", "to": "B", "in which": "an atom of Si moves 1.13 Å", "top, eV": 0.18}]}, "run_times": ["r²SCAN relaxation of the perfect supercell, in our DFT code (192 atoms): 189 s on 16 vCPUs (AMD EPYC).", "r²SCAN single points at the full cutoff, on the fine mesh with a search for lower electronic states, and on the coarse mesh, in our DFT code, 8 runs (191 to 192 atoms): 68 to 140 s each on one H100.", "single points in PBEsol, RPBE, optB86b-vdW, in our DFT code, 4 runs (191 to 192 atoms): 15 to 54 s each on one H100.", "relaxations of a reference crystal or molecule in each functional, in our DFT code, 10 runs (2 to 12 atoms): 9 to 50 s each on 8 vCPUs (AMD EPYC, AMD EPYC 9755, Intel Xeon 6975P-C).", "a search for forms and paths with the learned potential PET-OMat-S 1.0, which only proposes structures (191 atoms): 2,695 s on 8 vCPUs (AMD EPYC).", "a stretch of the search for the lowest path, which is many r²SCAN relaxations and elastic bands, in our DFT code (191 atoms): 361 s on one H100.", "a search for single sites' forms with the learned potential PET-OMat-S 1.0, which only proposes structures, 2 runs (191 to 192 atoms): 149 to 1,335 s each on 4 vCPUs (AMD EPYC).", "r²SCAN relaxations of one site, in our DFT code, 2 runs (191 to 192 atoms): 210 to 1,031 s each on 8 vCPUs (AMD EPYC, AMD EPYC 9755)."]}